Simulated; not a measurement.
{"formula": "Y2NiIr", "space_group": "Amm2", "property": "electric field gradients and quadrupole couplings", "method": {"name": "r²SCAN", "program": "our DFT code", "known_error": "These runs use's own PAW data, which differ from the ground state's."}, "notes": ["The gradients are for atoms at rest. Vzz is the tensor's principal value of largest size. A coupling is the size of eQVzz/h, for the isotope's tabulated quadrupole moment Q (Stone, IAEA, INDC(NDS)-0833, 2021). A site's number counts its element's sites in the structure's order.", "Spin–orbit coupling is left out, which can move the gradients at and beside Ir. In our tests it moved some heavy elements' by next to nothing, and Bi's in Bi₂Se₃ by over half."], "caution": "Some of these results are doubtful; see the notes after them.", "structure": {"cell": {"a": 4.041, "b": 3.931, "c": 10.496}, "sites": [["Y", "2a", 0, 0, 0], ["Y", "2b", 0.5, 0, 0.2866], ["Ni", "2a", 0, 0, 0.7158], ["Ir", "2b", 0.5, 0, 0.5717]], "relaxed_in": "r²SCAN", "starting_structure": "a calculated one from the Alexandria database"}, "values": {"sites": {"Y1": {"Vzz_1e21_V_per_m2": -3.14, "asymmetry": 0.95}, "Y2": {"Vzz_1e21_V_per_m2": 3.5, "asymmetry": 0.37}, "Ni": {"Vzz_1e21_V_per_m2": 3.05, "asymmetry": 0.81, "isotope": "61Ni", "quadrupole_coupling_size_MHz": 12.0, "highest_NQR_line_MHz": 6.61}, "Ir": {"Vzz_1e21_V_per_m2": 15.0, "asymmetry": 0.52, "Vzz_axis": "along b", "isotope": "191Ir", "quadrupole_coupling_size_MHz": 295, "highest_NQR_line_MHz": 154}}}, "ground_state": {"method": "r²SCAN", "program": "our DFT code", "energy_above_hull_meV_per_atom": 22, "magnetic_order": "none"}, "notes_on_the_results": {"notes": ["By Löwdin's projections in our DFT code, Ir's d orbitals hold 8.25 electrons, and dxy + dx²−y² − (dxz + dyz)/2 − dz² is −0.05, with z along the axis of Vzz. These counts move charge from anions to cations, so they compare only between sites with like neighbours, and to about 0.03 electron. A positive imbalance makes Vzz more positive, but uneven p orbitals, which aren't counted, often outweigh it.", "The gradient at Ir is less sure than the known error says.", "The gradient at Ni is less sure than the known error says. In our repeats of gradients over 0.3 × 10²¹ V/m² that passed our other checks, our DFT code's and VASP's sizes differed by over a quarter at 17 of 48 sites of Ni, against 4% of the sites of most other elements.", "At Y1, Y2 and Ni, a coarser mesh of k-points may change the gradient by up to a quarter, or by 0.04 × 10²¹ V/m² where it is small.", "Where the asymmetry is near 1, Vzz's sign and axis say little.", "The remaining notes are on the crystal's structure and ground state.", "Another structure of this formula, one from OQMD in space group P2_1/m, lies 16 meV per atom below the crystal."]}, "run_times": {"this_property": ["Our DFT code, r²SCAN single point with electric field gradients (4 atoms, 12,348 k-points): 2.8 min on 4 vCPUs (Intel Xeon).", "Our DFT code, r²SCAN single point with electric field gradients on a coarser k-mesh as a check (4 atoms, 4,860 k-points): 2.0 min on 4 vCPUs (Intel Xeon).", "Our DFT code, r²SCAN single point (4 atoms, 2,646 k-points): 1.9 min on 4 vCPUs (Intel Xeon).", "Together these used 27 vCPU-minutes."]}}